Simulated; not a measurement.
{"material": "amorphous Zr₆₆.₇Fe₁₆.₆Ni₁₆.₆", "nominal_atomic_percent": {"Fe": 16.6, "Ni": 16.6, "Zr": 66.7}, "how_its_cells_were_made": "The learned potential PET-OMat-S 1.0 cooled 6 melts of about 101 atoms (starting temperature 1800 to 1900 K) at 14 to 15 K/ps, with its pressure corrected to DFT's, to 45% of their starting temperature, and then to 300 K in a few ps. VASP, in r²SCAN at one k-point, with collinear spin from a ferromagnetic start, then relaxed each glass's atoms and volume at 0 K. So fast a quench leaves more disorder than a real glass has, and the composition may really crystallise or unmix.", "cell": "Number 1 of 6. One cell's values scatter about the glass's.", "atoms_in_the_cell": {"Fe": 17, "Ni": 17, "Zr": 68}, "structure": {"method": "A learned potential's quench, relaxed in r²SCAN by VASP.", "cubic_cell_side_angstrom": 12.451, "positions_angstrom": {"Fe": [[7.92, 9.61, 5.11], [1.95, 6.33, 4.1], [6.54, 11.35, 8.77], [4.84, 0.87, 3.84], [7.9, 5.25, 5.77], [7.84, 8.85, 12.0], [10.77, 8.28, 7.85], [1.25, 10.69, 2.15], [9.19, 11.81, 8.05], [5.25, 2.97, 9.46], [3.97, 8.25, 10.15], [11.21, 0.17, 4.51], [2.21, 11.04, 7.51], [3.25, 10.87, 3.24], [5.86, 5.27, 4.39], [12.11, 6.85, 11.78], [4.94, 7.14, 7.95]], "Ni": [[5.18, 1.93, 6.71], [8.76, 3.49, 7.44], [8.84, 1.54, 11.26], [11.79, 12.3, 7.39], [1.47, 2.27, 0.9], [1.67, 5.33, 8.1], [1.87, 3.84, 3.19], [0.19, 8.59, 9.86], [6.19, 3.46, 2.69], [11.14, 5.87, 6.66], [10.87, 12.2, 11.7], [2.95, 4.53, 12.16], [6.26, 5.74, 1.77], [10.48, 4.3, 1.8], [6.29, 5.59, 9.92], [0.3, 9.76, 7.58], [8.85, 0.38, 0.85]], "Zr": [[11.14, 9.32, 3.25], [11.27, 2.15, 0.06], [11.37, 3.54, 8.09], [3.6, 12.37, 5.72], [9.44, 1.87, 3.0], [2.23, 10.34, 10.13], [7.91, 8.34, 2.56], [2.3, 7.95, 8.17], [2.9, 2.93, 7.86], [8.81, 6.2, 8.18], [4.94, 7.73, 3.12], [6.45, 7.6, 5.87], [10.62, 4.85, 11.34], [2.02, 7.07, 11.44], [9.89, 8.13, 10.61], [9.52, 7.48, 5.32], [6.25, 1.13, 11.44], [12.03, 6.32, 9.05], [6.7, 0.88, 2.15], [6.59, 8.08, 9.79], [3.29, 9.51, 0.74], [8.25, 3.35, 0.69], [4.37, 0.3, 8.71], [0.03, 9.41, 12.43], [1.46, 7.98, 2.42], [11.72, 5.97, 3.59], [10.42, 1.21, 9.44], [3.89, 3.17, 4.77], [10.21, 4.01, 5.23], [4.86, 9.87, 7.64], [6.03, 4.51, 7.42], [0.92, 3.75, 10.4], [4.03, 12.26, 0.91], [7.12, 2.61, 5.01], [9.62, 10.27, 0.67], [8.32, 11.3, 10.59], [6.51, 10.49, 0.92], [0.24, 7.75, 5.81], [4.06, 2.62, 1.63], [10.45, 10.47, 6.11], [8.76, 11.35, 3.52], [3.24, 1.99, 11.01], [11.56, 12.21, 2.1], [0.79, 11.0, 4.95], [2.05, 0.83, 3.16], [1.06, 12.37, 12.23], [12.11, 2.74, 3.14], [3.08, 9.06, 5.18], [3.62, 6.07, 6.01], [5.12, 7.38, 12.36], [5.52, 4.21, 12.01], [3.61, 5.46, 2.18], [8.33, 5.27, 3.15], [0.66, 4.84, 0.9], [0.66, 1.5, 6.01], [7.35, 1.42, 8.4], [5.17, 10.63, 10.84], [0.93, 4.5, 5.71], [7.88, 6.27, 12.18], [11.31, 10.72, 9.51], [10.46, 7.13, 1.15], [5.67, 10.54, 3.88], [3.77, 5.39, 9.62], [8.08, 3.74, 10.08], [1.09, 0.66, 9.14], [8.26, 9.48, 7.9], [6.94, 11.95, 6.17], [9.74, 1.18, 6.25]]}}, "density": {"method": "The volume that VASP's r²SCAN gave after the learned potential's quench.", "known_error": "Against 31 measured amorphous metals it was 3% high on average, and its root-mean-square error in a change was 9%.", "g_per_cm3": 7.01}}